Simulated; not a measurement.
{"formula": "Cu2V2O7", "space_group": "P-1", "property": "infrared spectrum", "method": {"name": "r²SCAN, from the harmonic vibrations at Γ and the Born charges, with those charges from Berry phases, and with the electronic permittivity in HSE06", "program": "dft", "known_error": "In our tests of r²SCAN on 200 measured infrared and Raman lines of 41 crystals, half of the frequencies were within 1.6% and nine in ten within 7%, soft ones worst, but no intensity was compared with a measurement; none of those tests was on a magnet."}, "notes": ["In our tests HSE06's electronic permittivity was 5% below the measured one in MnO, and 7 to 25% below PBEsol+U's in four oxides.", "By symmetry, the optical modes are 33Ag, seen in Raman spectra alone; and 30Au, seen in infrared spectra alone.", "The lines are at their harmonic, transverse frequencies. Stability away from Γ wasn't calculated. Intensities are areas, averaged over directions and for a mole of the formula as it's written. A relative one has the largest as 100, and is null where symmetry forbids the line. Only the main shares of the kinetic energy are given. A line with no motion named may still stretch bonds.", "The remaining notes are on the crystal's structure and ground state.", "A real form can lie above another if it is made at high pressure or temperature. DFT can also misrank two forms, as r²SCAN puts rutile above anatase, and hcp Co above bcc.", "r²SCAN can choose the wrong magnetic order, or give one to a crystal that really has none."], "caution": "The crystal's structure or ground state is in some doubt; see the notes after the results.", "values": {"infrared_active_lines": 30, "strongest_line_cm-1": 696, "its_intensity_km_per_mol": 2675, "total_intensity_km_per_mol": 11358, "highest_polar_longitudinal_frequency_cm-1": 1000, "lines": [{"frequency_cm-1": 81, "symmetry": "Au", "relative_intensity": 2, "raman_active": false, "kinetic_energy": "Cu 66%, O 24%"}, {"frequency_cm-1": 84, "symmetry": "Ag", "relative_intensity": null, "raman_active": true, "kinetic_energy": "Cu 71%, O 23%"}, {"frequency_cm-1": 97, "symmetry": "Ag", "relative_intensity": null, "raman_active": true, "kinetic_energy": "Cu 79%"}, {"frequency_cm-1": 100, "symmetry": "Au", "relative_intensity": 1, "raman_active": false, "kinetic_energy": "Cu 77%"}, {"frequency_cm-1": 110, "symmetry": "Ag", "relative_intensity": null, "raman_active": true, "kinetic_energy": "O 47%, V 34%, Cu 19%", "motion": "shifts V₂O₇ groups"}, {"frequency_cm-1": 111, "symmetry": "Au", "relative_intensity": 0, "raman_active": false, "kinetic_energy": "O 66%, Cu 21%", "motion": "bends V₂O₇ groups"}, {"frequency_cm-1": 125, "symmetry": "Ag", "relative_intensity": null, "raman_active": true, "kinetic_energy": "O 70%, V 23%"}, {"frequency_cm-1": 133, "symmetry": "Ag", "relative_intensity": null, "raman_active": true, "kinetic_energy": "O 55%, Cu 27%, V 17%"}, {"frequency_cm-1": 137, "symmetry": "Au", "relative_intensity": 2, "raman_active": false, "kinetic_energy": "O 61%, Cu 30%"}, {"frequency_cm-1": 141, "symmetry": "Ag", "relative_intensity": null, "raman_active": true, "kinetic_energy": "O 58%, V 27%, Cu 16%"}, {"frequency_cm-1": 158, "symmetry": "Ag", "relative_intensity": null, "raman_active": true, "kinetic_energy": "O 36%, Cu 34%, V 30%"}, {"frequency_cm-1": 159, "symmetry": "Au", "relative_intensity": 3, "raman_active": false, "kinetic_energy": "O 57%, V 26%, Cu 17%", "motion": "bends V₂O₇ groups"}, {"frequency_cm-1": 162, "symmetry": "Ag", "relative_intensity": null, "raman_active": true, "kinetic_energy": "O 34%, Cu 34%, V 32%"}, {"frequency_cm-1": 180, "symmetry": "Au", "relative_intensity": 0, "raman_active": false, "kinetic_energy": "O 66%, V 22%", "motion": "bends V₂O₇ groups"}, {"frequency_cm-1": 184, "symmetry": "Ag", "relative_intensity": null, "raman_active": true, "kinetic_energy": "O 75%"}, {"frequency_cm-1": 193, "symmetry": "Au", "relative_intensity": 1, "raman_active": false, "kinetic_energy": "O 70%, V 17%"}, {"frequency_cm-1": 202, "symmetry": "Au", "relative_intensity": 2, "raman_active": false, "kinetic_energy": "O 66%, Cu 29%", "motion": "bends V₂O₇ groups"}, {"frequency_cm-1": 203, "symmetry": "Ag", "relative_intensity": null, "raman_active": true, "kinetic_energy": "Cu 60%, O 31%"}, {"frequency_cm-1": 209, "symmetry": "Ag", "relative_intensity": null, "raman_active": true, "kinetic_energy": "O 64%, Cu 22%"}, {"frequency_cm-1": 236, "symmetry": "Au", "relative_intensity": 0, "raman_active": false, "kinetic_energy": "O 43%, Cu 34%, V 23%"}, {"frequency_cm-1": 244, "symmetry": "Ag", "relative_intensity": null, "raman_active": true, "kinetic_energy": "O 45%, Cu 45%"}, {"frequency_cm-1": 246, "symmetry": "Au", "relative_intensity": 1, "raman_active": false, "kinetic_energy": "O 67%, V 18%", "motion": "bends V₂O₇ groups"}, {"frequency_cm-1": 251, "symmetry": "Ag", "relative_intensity": null, "raman_active": true, "kinetic_energy": "O 71%, V 15%", "motion": "bends V₂O₇ groups"}, {"frequency_cm-1": 253, "symmetry": "Ag", "relative_intensity": null, "raman_active": true, "kinetic_energy": "O 75%", "motion": "bends V₂O₇ groups"}, {"frequency_cm-1": 258, "symmetry": "Au", "relative_intensity": 3, "raman_active": false, "kinetic_energy": "O 54%, Cu 31%"}, {"frequency_cm-1": 280, "symmetry": "Ag", "relative_intensity": null, "raman_active": true, "kinetic_energy": "O 52%, Cu 36%"}, {"frequency_cm-1": 281, "symmetry": "Au", "relative_intensity": 2, "raman_active": false, "kinetic_energy": "O 61%, V 26%"}, {"frequency_cm-1": 293, "symmetry": "Au", "relative_intensity": 3, "raman_active": false, "kinetic_energy": "O 82%", "motion": "bends V₂O₇ groups"}, {"frequency_cm-1": 300, "symmetry": "Ag", "relative_intensity": null, "raman_active": true, "kinetic_energy": "O 73%, V 15%", "motion": "bends V₂O₇ groups"}, {"frequency_cm-1": 304, "symmetry": "Au", "relative_intensity": 1, "raman_active": false, "kinetic_energy": "O 79%", "motion": "bends V₂O₇ groups"}, {"frequency_cm-1": 323, "symmetry": "Au", "relative_intensity": 2, "raman_active": false, "kinetic_energy": "O 77%, V 18%", "motion": "bends V₂O₇ groups"}, {"frequency_cm-1": 328, "symmetry": "Ag", "relative_intensity": null, "raman_active": true, "kinetic_energy": "O 79%, V 18%", "motion": "bends V₂O₇ groups"}, {"frequency_cm-1": 337, "symmetry": "Ag", "relative_intensity": null, "raman_active": true, "kinetic_energy": "O 80%", "motion": "bends V₂O₇ groups"}, {"frequency_cm-1": 338, "symmetry": "Au", "relative_intensity": 0, "raman_active": false, "kinetic_energy": "O 81%", "motion": "bends V₂O₇ groups"}, {"frequency_cm-1": 343, "symmetry": "Ag", "relative_intensity": null, "raman_active": true, "kinetic_energy": "O 71%, V 26%", "motion": "bends V₂O₇ groups"}, {"frequency_cm-1": 356, "symmetry": "Au", "relative_intensity": 3, "raman_active": false, "kinetic_energy": "O 66%, V 21%", "motion": "bends V₂O₇ groups"}, {"frequency_cm-1": 363, "symmetry": "Ag", "relative_intensity": null, "raman_active": true, "kinetic_energy": "O 59%, Cu 24%, V 17%", "motion": "bends V₂O₇ groups"}, {"frequency_cm-1": 388, "symmetry": "Au", "relative_intensity": 4, "raman_active": false, "kinetic_energy": "O 46%, Cu 33%, V 21%", "motion": "stretches Cu–O"}, {"frequency_cm-1": 389, "symmetry": "Ag", "relative_intensity": null, "raman_active": true, "kinetic_energy": "O 53%, V 25%, Cu 22%", "motion": "bends V₂O₇ groups"}, {"frequency_cm-1": 412, "symmetry": "Ag", "relative_intensity": null, "raman_active": true, "kinetic_energy": "O 93%", "motion": "bends V₂O₇ groups"}, {"frequency_cm-1": 421, "symmetry": "Au", "relative_intensity": 0, "raman_active": false, "kinetic_energy": "O 85%", "motion": "bends V₂O₇ groups"}, {"frequency_cm-1": 427, "symmetry": "Ag", "relative_intensity": null, "raman_active": true, "kinetic_energy": "O 86%", "motion": "bends V₂O₇ groups"}, {"frequency_cm-1": 441, "symmetry": "Ag", "relative_intensity": null, "raman_active": true, "kinetic_energy": "O 75%", "motion": "bends V₂O₇ groups"}, {"frequency_cm-1": 455, "symmetry": "Au", "relative_intensity": 2, "raman_active": false, "kinetic_energy": "O 76%, V 18%", "motion": "bends V₂O₇ groups"}, {"frequency_cm-1": 469, "symmetry": "Au", "relative_intensity": 8, "raman_active": false, "kinetic_energy": "O 85%", "motion": "bends V₂O₇ groups"}, {"frequency_cm-1": 479, "symmetry": "Ag", "relative_intensity": null, "raman_active": true, "kinetic_energy": "O 76%", "motion": "bends V₂O₇ groups"}, {"frequency_cm-1": 489, "symmetry": "Au", "relative_intensity": 5, "raman_active": false, "kinetic_energy": "O 87%", "motion": "bends V₂O₇ groups"}, {"frequency_cm-1": 536, "symmetry": "Au", "relative_intensity": 5, "raman_active": false, "kinetic_energy": "O 51%, V 45%", "motion": "stretches V–O symmetrically"}, {"frequency_cm-1": 538, "symmetry": "Ag", "relative_intensity": null, "raman_active": true, "kinetic_energy": "O 51%, V 48%", "motion": "stretches V–O symmetrically"}, {"frequency_cm-1": 696, "symmetry": "Au", "relative_intensity": 100, "raman_active": false, "kinetic_energy": "O 74%, V 26%", "motion": "stretches V–O"}, {"frequency_cm-1": 709, "symmetry": "Ag", "relative_intensity": null, "raman_active": true, "kinetic_energy": "O 78%, V 22%", "motion": "stretches V–O antisymmetrically"}, {"frequency_cm-1": 715, "symmetry": "Au", "relative_intensity": 73, "raman_active": false, "kinetic_energy": "O 65%, V 35%", "motion": "stretches V–O antisymmetrically"}, {"frequency_cm-1": 790, "symmetry": "Ag", "relative_intensity": null, "raman_active": true, "kinetic_energy": "O 73%, V 26%", "motion": "stretches V–O antisymmetrically"}, {"frequency_cm-1": 791, "symmetry": "Au", "relative_intensity": 59, "raman_active": false, "kinetic_energy": "O 78%, V 21%", "motion": "stretches V–O antisymmetrically"}, {"frequency_cm-1": 810, "symmetry": "Ag", "relative_intensity": null, "raman_active": true, "kinetic_energy": "O 76%, V 24%", "motion": "stretches V–O antisymmetrically"}, {"frequency_cm-1": 813, "symmetry": "Au", "relative_intensity": 66, "raman_active": false, "kinetic_energy": "O 71%, V 29%", "motion": "stretches V–O antisymmetrically"}, {"frequency_cm-1": 855, "symmetry": "Ag", "relative_intensity": null, "raman_active": true, "kinetic_energy": "O 75%, V 25%", "motion": "stretches V–O antisymmetrically"}, {"frequency_cm-1": 864, "symmetry": "Au", "relative_intensity": 41, "raman_active": false, "kinetic_energy": "O 76%, V 24%", "motion": "stretches V–O antisymmetrically"}, {"frequency_cm-1": 888, "symmetry": "Ag", "relative_intensity": null, "raman_active": true, "kinetic_energy": "O 89%", "motion": "stretches V–O"}, {"frequency_cm-1": 892, "symmetry": "Au", "relative_intensity": 13, "raman_active": false, "kinetic_energy": "O 85%", "motion": "stretches V–O"}, {"frequency_cm-1": 923, "symmetry": "Ag", "relative_intensity": null, "raman_active": true, "kinetic_energy": "O 89%", "motion": "stretches V–O"}, {"frequency_cm-1": 930, "symmetry": "Au", "relative_intensity": 20, "raman_active": false, "kinetic_energy": "O 87%", "motion": "stretches V–O"}, {"frequency_cm-1": 954, "symmetry": "Ag", "relative_intensity": null, "raman_active": true, "kinetic_energy": "O 74%, V 26%", "motion": "stretches V–O antisymmetrically"}]}, "structure": {"cell": {"a": 5.048, "b": 5.821, "c": 9.402, "alpha": 99.44, "beta": 97.53, "gamma": 97.27}, "sites": [["Cu", "2i", 0.2177, 0.3502, 0.4957], ["Cu", "2i", 0.2317, 0.3524, 0.9886], ["V", "2i", 0.2117, 0.7628, 0.802], ["V", "2i", 0.3342, 0.8317, 0.2818], ["O", "2i", 0.0558, 0.189, 0.1187], ["O", "2i", 0.0848, 0.6786, 0.1496], ["O", "2i", 0.1141, 0.6198, 0.6221], ["O", "2i", 0.2275, 0.044, 0.3914], ["O", "2i", 0.3995, 0.0427, 0.8083], ["O", "2i", 0.41, 0.5986, 0.8963], ["O", "2i", 0.4534, 0.6354, 0.38]], "relaxed_in": "r²SCAN", "starting_structure": "a measured one from the Crystallography Open Database"}, "ground_state": {"method": "r²SCAN", "program": "dft", "energy_above_hull_meV_per_atom": 6, "magnetic_order": "antiferromagnetic"}, "notes_on_the_results": {"notes": ["The Born charges, as means over directions and each element's atoms, are 2.30 for Cu, 4.59 for V and −1.97 for O.", "The remaining notes are on the crystal's structure and ground state.", "The crystal lies 6 meV per atom above another structure of this formula, a measured one (COD 9009357) in space group C2/c.", "Without a U, the gap in r²SCAN of a compound with moments on an open d shell can be several times too narrow."]}, "run_times": {"this_property": ["r²SCAN finite-difference Γ-point phonons with their ground state (22 atoms, 90 k-points, spin-polarised): 1.8 h on 16 vCPUs (AMD EPYC).", "r²SCAN single point with Berry-phase polarisation, 67 runs (22 atoms, 224 k-points, spin-polarised): 3.6 to 7.1 min each on 16 vCPUs, summing to 5.7 h.", "HSE06 single point (22 atoms, 36 k-points, spin-polarised): 2.0 min on 16 vCPUs (AMD EPYC).", "HSE06 DFPT permittivity and Born charges with their ground state (22 atoms, 36 k-points, spin-polarised): 39 min on 32 vCPUs (AMD EPYC).", "Together these used 142 vCPU-hours."]}}